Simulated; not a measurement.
{"film": "Mo", "face": "Mo(110)", "precursor": "Mo(CH2CHCH2)Cp(CO)2", "co_reactants": ["N2H4"], "abbreviations": {"CpH": "cyclopentadiene, C5H6", "Cp": "cyclopentadienyl, C5H5"}, "about": "A calculated cycle of thermal atomic layer deposition (ALD), in growth on one face of the film itself, so it says nothing of nucleation on another material. Its values are calculated, and use a measurement only where they say so. The precursor and the process may never have been tried, and volatility wasn't calculated. * marks an adsorbed species, (g) a gas and (s) a solid. Formulas show which atoms are joined, and no multiple bonds.", "caveat": "In rev-vdW-DF2's tests of this slab with Cl, CO and an adatom, a finer k-mesh than the energies' moved an energy of adsorption by up to 0.03 eV (1.5%), a wider cell (where the site was the same) by 0.02 eV (0.8%), and more held layers by 0.02 eV (0.9%), where the percentages are of those energies' mean size. ", "series": ["Thermal ALD on Mo(110) with N2H4, in which the metal's precursor changes", "Thermal ALD on Mo(110) from Mo(CH2CHCH2)Cp(CO)2, in which the co-reactant changes", "Thermal ALD from Mo(CH2CHCH2)Cp(CO)2 and N2H4, in which the film or its face changes"], "conditions": "Mo(CH2CHCH2)Cp(CO)2 at 10 Pa for 2 s, then N2H4 at 100 Pa for 10 s, each followed by 5 s in vacuum.", "method": {"slab": "The slab was cut from the crystal at rev-vdW-DF2's lattice (a = 3.149 Å), and is 6.7 Å thick, with its lowest 50% of atoms held.", "dft": "Plane-wave PAW DFT in our DFT code. Each adsorbed fragment and each step was calculated alone on a slab about 11 to 14 Å wide. Learned potentials proposed poses and paths, and rev-vdW-DF2 gave the structures and the adsorbates' harmonic vibrations. r²SCAN+rVV10, optB88-vdW and RPBE are single points on those. optB88-vdW is close kin to rev-vdW-DF2, so their agreement shows little. RPBE has no dispersion, and can leave a molecule unbound on those structures, which acts as a false barrier to its landing, so its kinetics means little for bulky precursors.", "network": "The steps were listed by rule: the loss of each ligand, the scissions of small fragments, chosen transfers of H and of ligands, and the ways to volatile products. A step outside that list may be faster. A metal complex or silane that any of our cycles doses is taken only in the pose in which it lands, even where a step makes it on the face. Some have a form that is lower by 0.2 to about 2 eV, so such a step can be far too slow. A larger ligand breaks down only by the one or two routes that a rough search with the learned potential PET-MAD found easiest, and takes H in one order. That choice matters: for one Ru precursor, adding other cycles' carbon fragments cut the growth 7 to 600 times, and the precursor's own deposition thousands of times.", "rates": "Harmonic transition-state theory, on the adsorbates' own modes less a saddle's lowest, with those under 50 cm⁻¹ raised to that, and ideal gases with their full entropy. There's no tunnelling, and equivalent paths count once. Diffusion and a molecule's landing in its adsorbed state are assumed to have no barrier. An atom joins or leaves a solid, with no barrier, as a bare adatom. On a flat face a lone one usually lies well above the solid, so the last ligand may leave more easily at a real step or island. A metal atom can also do so with one of the face's O, as at a kink, and in a further run with one halogen. Either can give etching, which may or may not be real. Where DFT's layers of a compound film's own elements, or of Al or Zn, gather into islands, atoms also pass straight between those and the solids, which can speed etching as well as growth, though a step's values are a lone adatom's. Other atoms first have to leave theirs.", "simulation": "Our own mean-field rate equations, with 15 sites a nm² and nothing fitted to measurements, ran from the clean face for up to 100 cycles. Residues can go on building up for thousands, so even a growth that isn't marked as still changing may later fall, or stop. By-products never return, one with a metal, Si or B but no C or H leaves no faster than its vapour pressure in that functional allows (where it isn't also a reactant, and the calculated solids and 100 Pa of O2 can make it up; RPBE's is often many powers of ten above the others', and can give false etching), and the face keeps its structure. In a cycle, residues stay on top and block the face, and a solid that their chemical potentials favour is only noted. The precursor was also run by itself, on the steps that all its cycles on this face share, and once more with its metal's carbides, nitrides, oxides and phosphides free to grow and one atomic layer of the film within reach. Any carbon of its own can also become graphite, with no barrier, in a third such run, and in no other. In those three its own O, and its N except on a nitride, are crowded as its other fragments are. No other solid has a surface of its own, so the model can miss the growth of an oxide that ends a real window. The cycles ended sooner only where they repeated exactly, or were very slow to integrate. Any others are marked as still changing if their deposit varied by over 5% plus 0.005 atoms a nm² in the last 30, unless they swing. A swing's mean can depend on the time steps. Bare foreign adatoms that are under 1e-20 a site name no solid, unless the face also holds islands of them, or bare carbon chains.", "crowding": "A fragment's binding weakens as in DFT's layers of it, or of one with the same two or more atoms other than H, and steeply beyond the densest, which a small cell can make too sharp for a large ligand. Any other, and NH3, is raised by the layer's spreading pressure times its van der Waals footprint, and if it's volatile by at most its binding. Any attraction in DFT's layers is left out, unless single atoms gather into islands. A gas with a calculated vapour pressure counts as volatile above 1e-4 Pa, a sharp switch that can itself start or stop the growth. Only this cycle's own layers lend their curves, so another cycle on this face may crowd the same fragment differently. A molecule that may lie on top of the layer takes almost no room, so one that evaporates slowly can pile up past a layer. A metal complex's saddle is raised as its reactants are, and any other by the mean of its two sides. There are no hydrogen bonds between unlike species, so NH3 and H2O are hindered too much. In 5678 of our rev-vdW-DF2 calculations of a fragment or a saddle in a layer of another, made after this rule was chosen, the mean rise was 0.52 eV, and 0.80 eV by this rule, whose mean error was 0.50 eV (77% of the rises' mean size). 40% of those layers were of O, CO, Cl or F, and 75% on pure metals. A full layer can jam, since a step's products need their whole size in it, which can give a false lack of growth. Growth can be very sensitive to those sizes: making one residue 7% smaller cut one cycle's a hundredfold, and giving fragments that differ only in H their own sizes, in place of one, moved some onsets by over 200 K, in several functionals alike. The model also assumes that H crowds only H, that bare metal atoms crowd only each other, that a co-reactant's own O, N, halogen, Si, B, Al or Zn species crowd only each other (but for O beside a halide or oxide precursor), and that all the rest crowd each other. In DFT's layers those groups do crowd each other. The assumption stands in for a real layer's defects and for reactions on top of it, so the groups' amounts can add up to more than a real face holds. One further run has a single group. Where a layer was calculated in two cells, and its lone fragment binds more strongly in the wider one than in the narrower, that gain is left out, as is any smaller repulsion."}, "checks_against_measurements": ["This model missed our pass mark against published processes (70% of each outcome right, and temperatures within 50 K, better than guessing their median and 75% in order). So did an earlier version, whose cases guided its changes. It ran at its own doses, on flat faces, and is fitted to no case, but wasn't built blind to any. Growth counted, self-limited or not, at any temperature that the paper tried, unless one foreign solid stayed favoured. The figures are rev-vdW-DF2's. Its new cases are too few for a pass. Of 6 processes that grew the metal, it grew it in 3, but all of those are just old cases with one more dose. In 6 that grew an oxide or a nitride, it grew no metal, but nothing else either. For 7 precursors, its temperatures of decomposition were a mean 219 K from the published ones (42% of the absolute temperature; +162 K with its sign), or 120 K (23%; +40 K) if their carbon can become graphite, against 85 K for guessing their median. Many of the published ones are only upper bounds, and one is disputed. On the old cases, which are no test of the changes, it grew the metal in 19 of the 24 that did (RPBE in 4, and rev-vdW-DF2 in 2 if every adsorbate crowds every other), and wrongly in 3 of the 11 that didn't. It was off by 78 K (16%; +58 K) in 18 lowest reported temperatures of growth, against 47 K for guessing, and by 267 K (50%; +255 K) in 8 of decomposition, or 126 K (24%; +37 K) with graphite, against 86 K. Temperatures outside 50 to 650 °C count as those ends, and without graphite 9 of the 15 precursors didn't decompose below 650 °C. Most of the processes that grew the metal burn the ligands of Ru, Rh or Ir, and none confirms the model's growth from a chloride, or of a silicide or an aluminide.", "Against the tabulated enthalpies of 26 whole reactions of 12 precursors (halides, carbonyls and RuO₄), for each molecule of precursor, the mean absolute error was 1.57 eV (47% of the mean size) in rev-vdW-DF2, 1.59 (47%) in r²SCAN+rVV10, 1.94 (57%) in optB88-vdW and 1.76 (52%) in RPBE. Every one was too far uphill in every method, so the methods' spread doesn't show this error. VASP repeated three of them in all but RPBE, and was a further 0.05 to 0.36 eV uphill (2% to 13% of the error). In rev-vdW-DF2, 93 differences between them of over 0.3 eV (5.1 on average) were 15% off, and 95% had the right sign. So rev-vdW-DF2 missed our pass mark (0.5 eV and 15%). For 3 that burn two precursors' ligands, the mean absolute error was 5.53 eV (8.9% of the mean size) in rev-vdW-DF2, 4.46 (7.1%) in r²SCAN+rVV10, 5.67 (9.1%) in optB88-vdW and 4.88 (7.8%) in RPBE. So rev-vdW-DF2 missed our pass mark (the same).", "Against 15 barriers of small molecules on Ru, Rh, Ir and NiAl, derived from measurements (three are those of functionals that match molecular beams, one of them RPBE), the mean absolute error was 0.41 eV (46% of the mean size) in rev-vdW-DF2, 0.50 (55%) in r²SCAN+rVV10, 0.35 (39%) in optB88-vdW and 0.16 (18%) in RPBE. On average rev-vdW-DF2 put the 7 from the gas 0.56 eV (77%) too low, the 5 splittings on the surface 0.29 eV (31%) too low and the 3 recombinations 0.28 eV (22%) too high. In rev-vdW-DF2, 29 differences between them of over 0.2 eV (0.87 on average) were 58% off, and 86% had the right sign. So rev-vdW-DF2 missed our pass mark (0.2 eV and 25%, with differences under 50% off and 85% right in sign). RPBE met it. Trends between faces are barely tested. No measured case had a halogen, a precursor or a large ligand, or was on Mo or a silicide.", "Against 9 binding energies of H, O and small molecules on Ru, Rh and Ir, derived from measurements, the mean absolute error was 0.33 eV (29% of the mean size) in rev-vdW-DF2, 0.49 (43%) in r²SCAN+rVV10, 0.33 (29%) in optB88-vdW and 0.29 (25%) in RPBE. In rev-vdW-DF2, all of them were too strong. RPBE's error is mostly that of NH₃ and two alkanes, which it binds too weakly or not at all. In rev-vdW-DF2, 7 differences between them of over 0.2 eV (0.61 on average) were 25% off, and 100% had the right sign. So rev-vdW-DF2 missed our pass mark (0.2 eV and 25%, with differences under 50% off and 85% right in sign). Trends between faces are barely tested. No measured case had a halogen, a precursor or a large ligand, or was on Mo or a compound."], "this_network": {"fragments": 90, "steps": {"with a saddle": 135, "with no saddle on their lowest proposed path": 2, "with an estimated top": 5}, "layers": 19}, "how_steps_are_given": "Each functional's list is the reaction energy and the barrier (electronic, in eV), and log10 of the rate constant per second at 200, 300 and 400 °C. All are for the bare face, and count from reactants that lie apart, so crowding changes them. A rate is the constant times each reactant's coverage, and a landing's is for one site at its dose's pressure. The bonds and the prefactor are rev-vdW-DF2's, and the prefactor goes with the electronic barrier at 300 °C. The lists of fastest steps rank only scissions, chosen transfers and desorption, and not additions or most other reverse steps, which may be faster.", "cycle": {"simulation": "rev-vdW-DF2's at 400 °C", "outcome": "self-limited growth, with solid C favoured", "its mean cycle's balance for each Mo atom, to two figures, without traces but with side reactions, which an endless supply of gas can make huge": "Mo(CH2CHCH2)Cp(CO)2(g) + 15 N2H4(g) → Mo(s) + 8 HCN(g) + 2 CO(g) + 31 H2(g) + 11 N2(g)", "route": "One closed route along that cycle's net flows, for one unit of Mo. Others run beside it, so its net reaction needn't be the balance.", "net": {"reaction": "Mo(CH2CHCH2)Cp(CO)2(g) + 4 N2H4(g) → Mo(s) + 8 HCN(g) + 2 CO(g) + 9 H2(g)", "electronic energy, and free energy at 200, 300 and 400 °C with each gas at 1 bar, in eV": {"rev-vdW-DF2": [11.11, -0.92, -2.89, -4.88], "r²SCAN+rVV10": [12.52, 0.5, -1.47, -3.46], "optB88-vdW": [10.29, -1.74, -3.71, -5.7], "RPBE": [9.27, -2.75, -4.72, -6.71]}, "agreement": "The functionals agree on the sign at 300 °C, where they differ by up to 3.25 eV, or 102% of its mean size.", "by_other_methods": {"about": "Enthalpy at 298 K, partly from measurement. The gases and the solid's free atoms are in each method, in Gaussians, with rev-vdW-DF2's vibrations. The atoms condense by their elements' measured enthalpies of sublimation (CRC Handbook, 2000), and a compound forms from its elements in rev-vdW-DF2. It has no spin–orbit coupling, whose lowering of a heavy atom would put deposition further downhill. No rate or simulation uses it. Against the tabulated enthalpies of 12 reductions of gaseous halides and oxides by H₂, the mean absolute error was 0.46 eV (20% of the mean size) in ωB97M-V, 0.55 (23%) in ωB97M(2) and 0.35 (15%) in CCSD(T). So ωB97M-V missed our pass mark (0.5 eV and 15%). On the 26 reactions by which the slabs' methods were checked, the mean absolute error was 0.72 eV (21% of the mean size) in ωB97M-V, 0.85 (25%) in ωB97M(2) and 0.32 (9.4%) in CCSD(T). On the 3 that burn ligands, the mean absolute error was 1.68 eV (2.7% of the mean size) in ωB97M-V, 1.68 (2.7%) in ωB97M(2) and 0.32 (2.1%) in CCSD(T) (on the 1 that gave a value). No scored case had Rh or Ir.", "enthalpy_at_25_°C_eV": {"CCSD(T)": 5.94, "ωB97M-V": 6.83, "ωB97M(2)": 6.77}}}, "doses": [{"dose": "Mo(CH2CHCH2)Cp(CO)2", "sum": "Mo(CH2CHCH2)Cp(CO)2(g) + 5 CN* → MoCp(CO)2* + 5 HCN(g) + 3/2 C2*", "steps": [{"step": "Mo(CH2CHCH2)Cp(CO)2(g) → Mo(CH2CHCH2)Cp(CO)2*", "rev-vdW-DF2": [-5.17, 0.0, 3.7, 3.7, 3.6], "r²SCAN+rVV10": [-5.74, 0.0, 3.7, 3.7, 3.6], "optB88-vdW": [-4.85, 0.0, 3.7, 3.7, 3.6], "RPBE": [-2.33, 0.0, 3.7, 3.7, 3.6]}, {"step": "Mo(CH2CHCH2)Cp(CO)2* → Mo(CH2CHCH)Cp(CO)2* + H*", "rev-vdW-DF2": [-1.14, 0.46, 9.8, 10.5, 11.0], "r²SCAN+rVV10": [-1.17, 0.46, 9.8, 10.5, 10.9], "optB88-vdW": [-1.14, 0.51, 9.3, 10.1, 10.6], "RPBE": [-1.17, 0.54, 9.0, 9.8, 10.4], "bonds_at_the_saddle": "C–H 1.59 Å", "log10_prefactor": 14.5}, {"step": "Mo(CH2CHCH)Cp(CO)2* → MoCp(CO)2* + CH2CHCH*", "rev-vdW-DF2": [-0.57, 0.45, 8.9, 9.7, 10.3], "r²SCAN+rVV10": [-0.7, 0.42, 9.2, 10.0, 10.5], "optB88-vdW": [-0.56, 0.45, 8.9, 9.7, 10.3], "RPBE": [-0.66, 0.44, 8.9, 9.7, 10.3], "bonds_at_the_saddle": "Mo–C 3.54 Å", "log10_prefactor": 13.6}, {"step": "CH2CHCH* → CHCHCH* + H*", "rev-vdW-DF2": [-0.43, 0.39, 10.3, 10.8, 11.2], "r²SCAN+rVV10": [-0.51, 0.4, 10.2, 10.7, 11.1], "optB88-vdW": [-0.37, 0.41, 10.0, 10.6, 11.0], "RPBE": [-0.35, 0.4, 10.1, 10.7, 11.1], "bonds_at_the_saddle": "C–H 1.53 Å", "log10_prefactor": 14.2}, {"step": "CHCHCH* → C2H2* + CH*", "rev-vdW-DF2": [-1.16, 0.17, 11.2, 11.5, 11.7], "r²SCAN+rVV10": [-1.32, 0.15, 11.5, 11.8, 11.9], "optB88-vdW": [-1.18, 0.18, 11.1, 11.5, 11.7], "RPBE": [-1.22, 0.16, 11.4, 11.6, 11.9], "bonds_at_the_saddle": "C–C 1.84 Å", "log10_prefactor": 13.1}, {"step": "C2H2* → CHC* + H*", "rev-vdW-DF2": [-0.03, 1.07, 3.5, 5.3, 6.5], "r²SCAN+rVV10": [-0.08, 1.12, 3.0, 4.8, 6.1], "optB88-vdW": [-0.01, 1.1, 3.2, 5.0, 6.3], "RPBE": [0.01, 1.12, 3.0, 4.9, 6.2], "bonds_at_the_saddle": "C–H 1.69 Å", "log10_prefactor": 14.7}, {"step": "CHC* → C2* + H*", "rev-vdW-DF2": [-0.15, 1.0, 3.8, 5.5, 6.6], "r²SCAN+rVV10": [-0.21, 1.02, 3.6, 5.3, 6.5], "optB88-vdW": [-0.14, 1.05, 3.3, 5.1, 6.3], "RPBE": [-0.1, 1.05, 3.3, 5.0, 6.3], "bonds_at_the_saddle": "C–H 1.39 Å", "log10_prefactor": 14.3}, {"step": "CH* → C* + H*", "rev-vdW-DF2": [-0.01, 1.11, 2.3, 4.2, 5.5], "r²SCAN+rVV10": [-0.03, 1.18, 1.5, 3.5, 4.9], "optB88-vdW": [0.04, 1.17, 1.6, 3.6, 5.0], "RPBE": [0.16, 1.24, 0.9, 3.0, 4.5], "bonds_at_the_saddle": "C–H 1.53 Å", "log10_prefactor": 13.9}, {"step": "CN* + H* → HCN*", "times": "5", "rev-vdW-DF2": [0.12, 1.24, 0.5, 2.8, 4.4], "r²SCAN+rVV10": [0.18, 1.32, -0.4, 2.1, 3.8], "optB88-vdW": [0.11, 1.25, 0.4, 2.7, 4.3], "RPBE": [0.08, 1.24, 0.5, 2.8, 4.4], "bonds_at_the_saddle": "C–H 1.65 Å", "log10_prefactor": 13.7}, {"step": "HCN* → HCN(g)", "times": "5", "rev-vdW-DF2": [3.36, 3.36, -18.3, -12.1, -7.8], "r²SCAN+rVV10": [3.65, 3.65, -21.4, -14.7, -10.0], "optB88-vdW": [3.23, 3.23, -16.9, -11.0, -6.8], "RPBE": [2.58, 2.58, -9.9, -5.2, -1.9], "log10_prefactor": 17.4}, {"step": "2 C* → C2*", "times": "1/2", "rev-vdW-DF2": [-0.13, 1.65, -4.3, -1.3, 0.9], "r²SCAN+rVV10": [-0.1, 1.72, -5.0, -1.9, 0.4], "optB88-vdW": [-0.21, 1.57, -3.5, -0.6, 1.4], "RPBE": [-0.35, 1.39, -1.5, 1.1, 2.8], "bonds_at_the_saddle": "C–C 2.06 Å", "log10_prefactor": 13.2}]}, {"dose": "N2H4", "sum": "MoCp(CO)2* + 4 N2H4(g) + 3/2 C2* → Mo(s) + 3 HCN(g) + 2 CO(g) + 9 H2(g) + 5 CN*", "steps": [{"step": "MoCp(CO)2* → Mo(CO)2* + (Cp)*", "note": "Its top is the highest of several saddles.", "rev-vdW-DF2": [0.6, 1.7, -4.0, -1.1, 1.0], "r²SCAN+rVV10": [0.62, 1.82, -5.3, -2.1, 0.1], "optB88-vdW": [0.7, 1.77, -4.7, -1.7, 0.5], "RPBE": [0.88, 2.12, -8.5, -4.8, -2.2], "bonds_at_the_saddle": "Mo–C 2.86 Å", "log10_prefactor": 13.9}, {"step": "(Cp)* → CHCHCHCHCH*", "rev-vdW-DF2": [-0.53, 0.63, 6.7, 7.8, 8.6], "r²SCAN+rVV10": [-0.61, 0.65, 6.6, 7.7, 8.5], "optB88-vdW": [-0.52, 0.66, 6.4, 7.6, 8.4], "RPBE": [-0.46, 0.69, 6.2, 7.4, 8.2], "bonds_at_the_saddle": "C–C 2.00 Å", "log10_prefactor": 13.4}, {"step": "CHCHCHCHCH* → CHCHCCHCH* + H*", "rev-vdW-DF2": [-0.44, 0.43, 10.5, 11.0, 11.4], "r²SCAN+rVV10": [-0.53, 0.4, 10.7, 11.2, 11.6], "optB88-vdW": [-0.42, 0.48, 9.9, 10.5, 11.0], "RPBE": [-0.38, 0.49, 9.8, 10.5, 10.9], "bonds_at_the_saddle": "C–H 1.54 Å", "log10_prefactor": 14.8}, {"step": "CHCHCCHCH* → CHCHCCH* + CH*", "rev-vdW-DF2": [-0.7, 0.56, 7.8, 8.7, 9.4], "r²SCAN+rVV10": [-0.83, 0.51, 8.3, 9.2, 9.8], "optB88-vdW": [-0.64, 0.67, 6.5, 7.7, 8.6], "RPBE": [-0.72, 0.61, 7.2, 8.2, 9.0], "bonds_at_the_saddle": "C–C 1.90 Å", "log10_prefactor": 13.6}, {"step": "Mo(CO)2* → Mo(CO)* + CO*", "rev-vdW-DF2": [0.5, 0.5, 8.6, 9.3, 9.9], "r²SCAN+rVV10": [0.55, 0.55, 8.2, 9.3, 9.9], "optB88-vdW": [0.44, 0.44, 9.0, 9.7, 10.2], "RPBE": [0.39, 0.39, 8.8, 9.6, 10.1], "bonds_at_the_saddle": "Mo–C 3.05 Å", "log10_prefactor": 13.7}, {"step": "CHCHCCH* → C2H2* + CHC*", "rev-vdW-DF2": [-0.95, 0.41, 8.9, 9.6, 10.1], "r²SCAN+rVV10": [-1.09, 0.4, 9.0, 9.7, 10.2], "optB88-vdW": [-0.95, 0.46, 8.4, 9.2, 9.8], "RPBE": [-0.97, 0.46, 8.4, 9.2, 9.8], "bonds_at_the_saddle": "C–C 1.85 Å", "log10_prefactor": 13.2}, {"step": "N2H4(g) → N2H4*", "times": "4", "rev-vdW-DF2": [-1.73, 0.0, 5.2, 5.1, 5.1], "r²SCAN+rVV10": [-1.88, 0.0, 5.2, 5.1, 5.1], "optB88-vdW": [-1.71, 0.0, 5.2, 5.1, 5.1], "RPBE": [-0.91, 0.0, 5.2, 5.1, 5.1]}, {"step": "N2H4* → NH2NH* + H*", "times": "4", "rev-vdW-DF2": [-1.25, 0.58, 8.2, 9.0, 9.6], "r²SCAN+rVV10": [-1.34, 0.59, 8.1, 8.9, 9.5], "optB88-vdW": [-1.24, 0.63, 7.7, 8.6, 9.2], "RPBE": [-1.12, 0.69, 7.0, 8.0, 8.7], "bonds_at_the_saddle": "N–H 1.30 Å", "log10_prefactor": 14.1}, {"step": "Mo(CO)* → Mo* + CO*", "rev-vdW-DF2": [0.2, 0.2, 11.1, 11.5, 11.8], "r²SCAN+rVV10": [0.17, 0.2, 10.9, 11.4, 11.7], "optB88-vdW": [0.16, 0.16, 11.9, 12.1, 12.3], "RPBE": [0.12, 0.12, 12.6, 12.9, 13.1], "bonds_at_the_saddle": "Mo–C 2.77 Å", "log10_prefactor": 13.3}, {"step": "NH2NH* → NHNH* + H*", "times": "4", "rev-vdW-DF2": [-0.79, 0.97, 5.1, 6.6, 7.6], "r²SCAN+rVV10": [-0.88, 1.0, 4.8, 6.3, 7.4], "optB88-vdW": [-0.76, 1.02, 4.6, 6.1, 7.3], "RPBE": [-0.65, 1.1, 3.8, 5.5, 6.7], "bonds_at_the_saddle": "N–H 1.45 Å", "log10_prefactor": 15.1}, {"step": "C2H2* → CHC* + H*", "values": "as above"}, {"step": "NHNH* → 2 NH*", "times": "4", "rev-vdW-DF2": [-2.44, 0.22, 11.5, 11.9, 12.1], "r²SCAN+rVV10": [-2.61, 0.25, 11.3, 11.7, 12.0], "optB88-vdW": [-2.48, 0.2, 11.8, 12.1, 12.3], "RPBE": [-2.42, 0.23, 11.4, 11.8, 12.1], "bonds_at_the_saddle": "N–N 1.80 Å", "log10_prefactor": 13.9}, {"step": "CHC* → C2* + H*", "times": "2", "values": "as above"}, {"step": "C2* → 2 C*", "times": "7/2", "rev-vdW-DF2": [0.13, 1.78, -5.2, -2.0, 0.3], "r²SCAN+rVV10": [0.1, 1.82, -5.6, -2.3, 0.1], "optB88-vdW": [0.21, 1.78, -5.1, -1.9, 0.4], "RPBE": [0.35, 1.74, -4.7, -1.5, 0.7], "bonds_at_the_saddle": "C–C 2.06 Å", "log10_prefactor": 13.7}, {"step": "CO* → CO(g)", "times": "2", "rev-vdW-DF2": [1.97, 1.97, -4.7, -1.1, 1.4], "r²SCAN+rVV10": [2.17, 2.17, -6.7, -2.8, -0.1], "optB88-vdW": [1.91, 1.91, -4.0, -0.5, 1.8], "RPBE": [1.45, 1.45, 0.9, 3.5, 5.3], "log10_prefactor": 16.2}, {"step": "CH* → C* + H*", "values": "as above"}, {"step": "NH* → H* + N*", "times": "8", "rev-vdW-DF2": [-0.2, 1.16, 2.6, 4.5, 5.9], "r²SCAN+rVV10": [-0.25, 1.21, 2.1, 4.1, 5.5], "optB88-vdW": [-0.2, 1.22, 2.0, 4.0, 5.4], "RPBE": [-0.2, 1.19, 2.4, 4.3, 5.7], "bonds_at_the_saddle": "N–H 1.30 Å", "log10_prefactor": 14.8}, {"step": "C* + N* → CN*", "times": "8", "rev-vdW-DF2": [0.51, 1.96, -7.7, -4.1, -1.5], "r²SCAN+rVV10": [0.58, 2.09, -9.1, -5.2, -2.5], "optB88-vdW": [0.52, 1.95, -7.5, -4.0, -1.4], "RPBE": [0.43, 1.84, -6.4, -3.0, -0.6], "bonds_at_the_saddle": "C–N 1.88 Å", "log10_prefactor": 13.2}, {"step": "CN* + H* → HCN*", "times": "3", "values": "as above"}, {"step": "HCN* → HCN(g)", "times": "3", "values": "as above"}, {"step": "2 H* → H2*, with no saddle by assumption", "times": "9", "note": "Many starts of H2* fell apart as they relaxed on the learned potential PET-MAD, so the simulation lets it split and rejoin with no saddle, beside any path that has one. DFT didn't test that.", "reaction_energy_eV": {"rev-vdW-DF2": 1.01, "r²SCAN+rVV10": 1.13, "optB88-vdW": 0.99, "RPBE": 0.95}}, {"step": "H2* → H2(g)", "times": "9", "rev-vdW-DF2": [0.4, 0.4, 10.5, 11.1, 11.6], "r²SCAN+rVV10": [0.49, 0.49, 9.5, 10.3, 10.9], "optB88-vdW": [0.35, 0.35, 11.0, 11.6, 11.9], "RPBE": [0.21, 0.21, 12.6, 12.8, 13.0], "log10_prefactor": 14.7}, {"step": "Mo* → Mo(s)", "reaction_energy_eV": {"rev-vdW-DF2": -1.12, "r²SCAN+rVV10": -1.18, "optB88-vdW": -1.03, "RPBE": -0.99}}]}]}, "competing_reactions": {"fastest_steps_of_each_reactant_and_ligand": {"Mo(CH2CHCH2)Cp(CO)2*": [{"step": "Mo(CH2CHCH2)Cp(CO)2* → MoCp(CO)2* + CH2CHCH2*", "note": "Its top isn't a converged saddle, but is held where a learned potential's was.", "rev-vdW-DF2": [-1.34, 0.14, 11.3, 11.6, 11.8], "r²SCAN+rVV10": [-1.46, 0.15, 11.2, 11.5, 11.7], "optB88-vdW": [-1.33, 0.1, 11.7, 11.9, 12.1], "RPBE": [-1.49, 0.12, 11.5, 11.7, 11.9], "log10_prefactor": 12.8}, {"step": "Mo(CH2CHCH2)Cp(CO)2* → Mo(CH2CHCH)Cp(CO)2* + H*", "values": "as above"}, {"step": "Mo(CH2CHCH2)Cp(CO)2* → Mo(CH2CHCH2)Cp(CO)* + CO*", "rev-vdW-DF2": [-0.02, 0.38, 8.9, 9.7, 10.2], "r²SCAN+rVV10": [-0.06, 0.42, 8.5, 9.3, 9.9], "optB88-vdW": [-0.1, 0.35, 9.3, 9.9, 10.4], "RPBE": [-0.27, 0.4, 8.7, 9.5, 10.0], "bonds_at_the_saddle": "Mo–C 2.74 Å", "log10_prefactor": 13.0}, {"step": "Mo(CH2CHCH2)Cp(CO)2* → Mo(CH2CHCH2)Cp(CO)2(g)", "rev-vdW-DF2": [5.17, 5.17, -35.8, -26.0, -19.1], "r²SCAN+rVV10": [5.74, 5.74, -41.9, -31.0, -23.4], "optB88-vdW": [4.85, 4.85, -32.4, -23.2, -16.7], "RPBE": [2.33, 2.33, -5.5, -1.0, 2.2], "log10_prefactor": 19.5}], "N2H4*": [{"step": "N2H4* → 2 NH2*", "rev-vdW-DF2": [-2.65, 0.28, 11.2, 11.6, 11.9], "r²SCAN+rVV10": [-2.78, 0.39, 10.0, 10.7, 11.1], "optB88-vdW": [-2.7, 0.24, 11.6, 12.0, 12.2], "RPBE": [-2.57, 0.27, 11.3, 11.7, 12.0], "bonds_at_the_saddle": "N–N 1.79 Å", "log10_prefactor": 14.1}, {"step": "N2H4* → NH2NH* + H*", "values": "as above"}, {"step": "N2H4* → N2H4(g)", "rev-vdW-DF2": [1.73, 1.73, -0.6, 2.5, 4.6], "r²SCAN+rVV10": [1.88, 1.88, -2.1, 1.2, 3.5], "optB88-vdW": [1.71, 1.71, -0.3, 2.6, 4.7], "RPBE": [0.91, 0.91, 8.2, 9.7, 10.7], "log10_prefactor": 17.7}], "CH2CHCH2*": [{"step": "CH2CHCH2* → CH2CHCH* + H*", "rev-vdW-DF2": [-0.37, 0.53, 9.2, 10.0, 10.6], "r²SCAN+rVV10": [-0.41, 0.58, 8.7, 9.6, 10.3], "optB88-vdW": [-0.37, 0.54, 9.1, 9.9, 10.5], "RPBE": [-0.35, 0.57, 8.9, 9.7, 10.4], "bonds_at_the_saddle": "C–H 1.76 Å", "log10_prefactor": 14.7}], "(Cp)*": [{"step": "(Cp)* → CHCHCHCHCH*", "values": "as above"}, {"step": "(Cp)* → cyclo[CCHCHCHCH]* + H*", "rev-vdW-DF2": [-0.31, 0.75, 6.2, 7.3, 8.2], "r²SCAN+rVV10": [-0.41, 0.75, 6.2, 7.4, 8.2], "optB88-vdW": [-0.29, 0.8, 5.7, 6.9, 7.8], "RPBE": [-0.27, 0.78, 5.9, 7.1, 8.0], "bonds_at_the_saddle": "C–H 1.51 Å", "log10_prefactor": 14.0}], "CO*": [{"step": "CO* → C* + O*", "rev-vdW-DF2": [-1.73, 0.83, 3.9, 5.4, 6.4], "r²SCAN+rVV10": [-1.88, 0.9, 3.1, 4.7, 5.8], "optB88-vdW": [-1.71, 0.82, 4.0, 5.4, 6.4], "RPBE": [-1.4, 1.03, 1.8, 3.6, 4.9], "bonds_at_the_saddle": "C–O 1.88 Å", "log10_prefactor": 12.7}, {"step": "CO* → CO(g)", "values": "as above"}]}, "the_precursor_alone": {"about": "One dose and purge of the precursor on the clean face at 400 °C, in rev-vdW-DF2's simulation.", "gases_given_off_less_taken_up_per_nm2": {"H2(g)": 4.1, "Mo(CH2CHCH2)Cp(CO)2(g)": -1.6}, "left_on_each_nm2": {"C2*": 2.4, "MoCp(CO)2*": 1.5, "C*": 0.51, "O*": 0.16}, "one_of_its_routes": "Mo(CH2CHCH2)Cp(CO)2(g) → MoCp(CO)2* + 5/2 H2(g) + 3/2 C2*", "steps": [{"step": "Mo(CH2CHCH2)Cp(CO)2(g) → Mo(CH2CHCH2)Cp(CO)2*", "values": "as above"}, {"step": "Mo(CH2CHCH2)Cp(CO)2* → MoCp(CO)2* + CH2CHCH2*", "values": "as above"}, {"step": "CH2CHCH2* → CH2CHCH* + H*", "values": "as above"}, {"step": "CH2CHCH* → CHCHCH* + H*", "values": "as above"}, {"step": "CHCHCH* → C2H2* + CH*", "values": "as above"}, {"step": "C2H2* → CHC* + H*", "values": "as above"}, {"step": "CHC* → C2* + H*", "values": "as above"}, {"step": "CH* → C* + H*", "values": "as above"}, {"step": "2 C* → C2*", "times": "1/2", "values": "as above"}, {"step": "2 H* → H2*, with no saddle by assumption", "times": "5/2", "values": "as above"}, {"step": "H2* → H2(g)", "times": "5/2", "values": "as above"}]}, "by_thermodynamics": {"about": "Each reactant's most favourable overall reaction by itself or with the film, whatever its rate, among the calculated solids and this network's gases, by rev-vdW-DF2's free energy at 300 °C.", "Mo(CH2CHCH2)Cp(CO)2": {"reaction": "20 Mo(s) + Mo(CH2CHCH2)Cp(CO)2(g) → 10 Mo2C(s) + MoO2(s) + 5 H2(g)", "electronic energy, and free energy at 200, 300 and 400 °C with each gas at 1 bar, in eV": {"rev-vdW-DF2": [-9.21, -12.23, -12.58, -12.96], "r²SCAN+rVV10": [-8.45, -11.48, -11.83, -12.21], "optB88-vdW": [-8.87, -11.89, -12.24, -12.62], "RPBE": [-5.31, -8.34, -8.69, -9.06]}, "agreement": "The functionals agree on the sign at 300 °C, where they differ by up to 3.89 eV, or 34% of its mean size."}, "N2H4": {"reaction": "4 Mo(s) + N2H4(g) → 2 Mo2N(s) + 2 H2(g)", "electronic energy, and free energy at 200, 300 and 400 °C with each gas at 1 bar, in eV": {"rev-vdW-DF2": [-2.49, -3.43, -3.52, -3.62], "r²SCAN+rVV10": [-2.29, -3.23, -3.32, -3.42], "optB88-vdW": [-2.59, -3.53, -3.63, -3.73], "RPBE": [-1.28, -2.22, -2.32, -2.42]}, "agreement": "The functionals agree on the sign at 300 °C, where they differ by up to 1.31 eV, or 41% of its mean size."}}, "decomposition_in_the_gas": {"method": "Single points in Gaussian bases in our DFT code, on PBE0-D3(BJ) structures, for the single steps that a search with the learned potential OrbMol-v2 found likeliest. Saddles have transition-state theory's rates, and bonds that break without one a ceiling, from rejoining at every collision. The rates are for 10 Pa of the vapour in 100 Pa of N2, and are forward ones alone, so less is lost where the products rejoin. Surfaces, chains and routes of several steps aren't counted, and can be far faster. Against 5 measured rates of silanes' and aluminium alkyls' eliminations at high pressure, the rates were off by a mean factor of 18.1 in ωB97M-V, 19.8 in PBE0-D3(BJ) and 86.0 in r²SCAN-D4. As free-energy barriers, in ωB97M-V, 8 differences between them of over 0.2 eV (0.68 on average) were 29% off, and 100% had the right sign. So ωB97M-V missed our pass mark (tenfold, with differences under 50% off and 85% right in sign). No transition metal's rate was checked, nor the slowing at low pressure. These rates aren't in the simulation.", "Mo(CH2CHCH2)Cp(CO)2": {"fastest_at_400_°C": "Mo(CH2CHCH2)Cp(CO)2 → Mo(CH2CHCH2)Cp(CO) + CO", "log10 of a ceiling on the calculated channels' forward rate per second at 200, 300 and 400 °C": {"ωB97M-V": [-2.1, 1.5, 4.0], "PBE0-D3(BJ)": [-6.0, -1.7, 1.3], "r²SCAN-D4": [-6.8, -2.4, 0.7], "ωB97M(2)": [-4.1, -0.2, 2.6], "CCSD(T)": [-3.4, 0.4, 3.1]}}, "N2H4": {"fastest_at_400_°C": "N2H4 → 2 NH2", "doubts": ["The total lacks N2H4 → NHNH + H2, which has no rate but may be faster."], "log10 of a ceiling on the calculated channels' forward rate per second at 200, 300 and 400 °C": {"ωB97M-V": [-16.7, -11.6, -8.0], "PBE0-D3(BJ)": [-16.1, -11.1, -7.6], "r²SCAN-D4": [-13.5, -9.0, -5.9], "ωB97M(2)": [-16.8, -11.7, -8.1], "CCSD(T)": [-15.6, -10.7, -7.3]}}}}, "simulated_growth": {"about": "Simulated every 25 °C. Growth is the metal's atoms a nm² in the last cycle, and counts from 0.15. It's unlimited, as in chemical vapour deposition, if it's over 30 or if a dose of the precursor by itself still deposits over a quarter as much after 200 to 1,900 s of it, on the shared steps, which lack any traps or routes that this cycle's add. That deposit may then still be changing, by tenfold or more. What one reactant deposits otherwise is named at about that share, and etching is a net loss of the metal. Such rates assume an endless supply of gas. Self-limited growth needn't be saturated, since the cycle may clear the residues that stop a reactant by itself. A window is where growth is self-limited, the metal's share of the deposit is within 9 at.% of the film's, the precursor doesn't go on depositing with its residues, and no foreign solid is named. One is named only if it's favoured at the end of every dose (in unlimited growth, of the precursor's), among the elements and the incomplete set of compounds, nearly all binary, that were calculated. The face also has to hold over one atom a nm² of each of its foreign elements, even if only in whole ligands, so a solid may be favoured within a window too. Of several, the one that gains most for each of its atoms is named, though another may be more stable. Where the cycles swing, and no solid passes that test in all of them, one that passes it in over half of them is named. All four functionals put every checked deposition from a halide, a carbonyl or RuO4 too far uphill, by about half of its enthalpy's mean size, so a lack of growth, or etching, may be false even where they agree.", "doubt": "As the precursor lands, a ligand already lets go of much of its hold on the metal, so its binding includes that, and its first barriers aren't those of the whole molecule. Whether a search finds such a form is partly chance, and can make similar precursors' binding differ by over 2 eV. The precursor's carbon has no sink in the model's main runs, so any that stays shuts the face, and limits the growth by assumption. A lack of deposition by the precursor alone, or a window's upper end, is therefore no sign that it's stable. In the other limit, if its carbon can also become graphite with no barrier, which may be too easy, the precursor alone first goes on depositing at 525 °C in rev-vdW-DF2. Only bare C atoms and chains become graphite, so any other fragments can jam the face, and delay that by over 100 K. At 400 °C in rev-vdW-DF2 the cycles don't settle, but swing, and their mean is given. Such swings need the model's uniform layer, and may not be real. Near or below the simulated amounts of NH* and N*, DFT's layers rebuild the face or react, so their saturation is unsure, and a real face may go on reacting.", "rev-vdW-DF2": {"outcomes": {"50 to 325 °C": "no growth of Mo, with solid C favoured", "350 to 375 °C": "no growth of Mo, with solid MoN favoured", "400 to 425 °C": "self-limited growth, with solid C favoured", "450 to 650 °C": "self-limited growth, with solid MoC favoured"}, "°C": [100, 150, 200, 250, 300, 350, 400], "Mo in a cycle": [0, 0, 0, 0, 0, 0, 0.31], "Mo from the precursor alone, with no sink for its carbon": [0, 0, 0, 0, 0, 0, 0], "Mo from the precursor alone, if its residues can form solids, and its carbon graphite, with no barrier": [0, 0, 0, 0, 0, 0, 0], "where_the_layer_swings_from_cycle_to_cycle_so_that_the_last_ones'_mean_is_given": "400 °C", "C left in broken ligands by its first dose": [4.9, 4.8, 4.7, 4.7, 4.8, 4.8, 5.2], "at_375_°C_where_the_cycles_give_no_growth": {"left_on_each_nm2": {"N*": 10, "MoCp(CO)2*": 2.4, "O*": 0.075}, "most_limiting_step": "MoCp(CO)2* → MoCp(CO)* + CO*, in the dose and purge of N2H4. Its barrier on the bare face is 0.92 eV. Made ten times faster both ways, it raises the growth a few cycles later from 9.7e-07 to 7.2e-06, the most of 1 tried that pile up no residue. Over the last 20 of 200 more cycles the mean growth is 8.9e-06 with that haste, and 7.4e-07 without."}}, "r²SCAN+rVV10": {"outcomes": {"50 to 350 °C": "no growth of Mo, with solid C favoured", "375 to 425 °C": "no growth of Mo, with solid MoN favoured", "450 °C": "no growth of Mo, with solid MoC favoured", "475 °C": "self-limited growth, with solid C favoured", "500 to 650 °C": "self-limited growth, with solid MoC favoured"}, "°C": [100, 150, 200, 250, 300, 350, 400], "Mo in a cycle": [0, 0, 0, 0, 0, 0, 0], "Mo from the precursor alone, with no sink for its carbon": [0, 0, 0, 0, 0, 0, 0], "Mo from the precursor alone, if its residues can form solids, and its carbon graphite, with no barrier": [0, 0, 0, 0, 0, 0, 0], "C left in broken ligands by its first dose": [4.9, 4.8, 4.7, 4.7, 4.7, 4.8, 4.9], "at_400_°C_where_the_cycles_give_no_growth": {"left_on_each_nm2": {"N*": 11, "MoCp(CO)2*": 2.4, "O*": 0.053}, "most_limiting_step": "The face is still slowly filling with C and O, of which the doses remove less than they bring."}}, "optB88-vdW": {"outcomes": {"50 to 300 °C": "no growth of Mo, with solid C favoured", "325 to 375 °C": "no growth of Mo, with solid MoN favoured", "400 to 450 °C": "self-limited growth, with solid C favoured", "475 to 600 °C": "self-limited growth, with solid MoC favoured", "625 to 650 °C": "self-limited growth, with solid Mo2C favoured"}, "°C": [100, 150, 200, 250, 300, 350, 400], "Mo in a cycle": [0, 0, 0, 0, 0, 0, 0.39], "Mo from the precursor alone, with no sink for its carbon": [0, 0, 0, 0, 0, 0, 0], "Mo from the precursor alone, if its residues can form solids, and its carbon graphite, with no barrier": [0, 0, 0, 0, 0, 0, 0], "C left in broken ligands by its first dose": [4.9, 4.7, 4.7, 4.7, 4.8, 4.9, 5.4], "at_375_°C_where_the_cycles_give_no_growth": {"left_on_each_nm2": {"N*": 9.3, "MoCp(CO)2*": 2.3, "O*": 0.11}, "most_limiting_step": "MoCp(CO)2* → MoCp(CO)* + CO*, in the dose and purge of N2H4. Its barrier on the bare face is 0.90 eV. Made ten times faster both ways, it raises the growth a few cycles later from 5.3e-07 to 3.9e-06, the most of 1 tried that pile up no residue. Over the last 20 of 200 more cycles the mean growth is 4e-06 with that haste, and 3.8e-07 without."}}, "RPBE": {"outcomes": {"50 to 475 °C": "no growth of Mo, with solid C favoured", "500 °C": "no growth of Mo, with solid Mo2C favoured", "525 to 650 °C": "self-limited growth, with solid Mo2C favoured"}, "°C": [100, 150, 200, 250, 300, 350, 400], "Mo in a cycle": [0, 0, 0, 0, 0, 0, 0.011], "Mo from the precursor alone, with no sink for its carbon": [0, 0, 0, 0, 0, 0, 0], "Mo from the precursor alone, if its residues can form solids, and its carbon graphite, with no barrier": [0, 0, 0, 0, 0, 2.4, 21], "C left in broken ligands by its first dose": [4.5, 4.5, 4.5, 4.5, 4.6, 5.3, 8.5], "at_400_°C_where_the_cycles_give_no_growth": {"left_on_each_nm2": {"N*": 8.0, "C2*": 5.5, "C*": 0.98, "O*": 0.12}, "most_limiting_step": "N2H4* → NH2NH* + H*, in the dose and purge of N2H4. Its barrier on the bare face is 0.69 eV. Made ten times faster both ways, it raises the growth a few cycles later from 0.011 to 0.042, the most of 39 tried that pile up no residue. Over the last 20 of 200 more cycles the mean growth is 0.042 with that haste, and 0.011 without."}}, "rev-vdW-DF2, if every adsorbate crowds every other": {"50 to 100 °C": "no growth of Mo, with solid MoC favoured", "125 to 500 °C": "no growth of Mo, with solid C favoured", "525 to 550 °C": "self-limited growth, with solid C favoured", "575 to 650 °C": "self-limited growth"}}, "one_simulated_cycle": {"about": "The mean of the last 32 of the 100 cycles, which swing, of rev-vdW-DF2's simulation at 400 °C, on each nm². Only the largest amounts are given.", "doses": [{"dose": "Mo(CH2CHCH2)Cp(CO)2", "gases_given_off_less_taken_up": {"HCN(g)": 1.1, "N2(g)": 0.38, "Mo(CH2CHCH2)Cp(CO)2(g)": -0.31, "H2(g)": 0.28}, "left_after_its_purge": {"N*": 8.7, "C2*": 2.0, "MoCp(CO)2*": 1.6, "C*": 0.47, "O*": 0.16}}, {"dose": "N2H4", "gases_given_off_less_taken_up": {"H2(g)": 9.3, "N2H4(g)": -4.6, "N2(g)": 3.0, "HCN(g)": 1.4, "CO(g)": 0.61}, "left_after_its_purge": {"N*": 9.0, "CN*": 1.5, "C2*": 1.3, "MoCp(CO)2*": 1.3, "C*": 0.53, "O*": 0.16}}]}, "simulated_window_up_to_400_°C": {"rev-vdW-DF2": "none", "r²SCAN+rVV10": "none", "optB88-vdW": "none", "RPBE": "none", "agreement": "No functional has one.", "rev-vdW-DF2, if every adsorbate crowds every other": "none", "self-limited growth, without the window's other conditions": {"rev-vdW-DF2": "400 °C", "r²SCAN+rVV10": "none", "optB88-vdW": "400 °C", "RPBE": "none"}}}